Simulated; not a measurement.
{"formula": "Mg3VN3", "space_group": "Cmcm", "property": "spin–orbit splittings at the band edges", "method": {"name": "r²SCAN with spin–orbit coupling", "program": "dft", "known_error": "In our tests on 11 semiconductors with no atom heavier than tellurium, r²SCAN's split-off energies were typically 5% under the measured ones (in Carrier and Wei, arXiv:cond-mat/0403409), while its gaps are usually too narrow, and its spin splittings have had only one test against measurement (Sakano et al., arXiv:1205.3005)."}, "notes": ["The bands, and so the gap, were made self-consistent with spin–orbit coupling, with no atom moved.", "The crystal has an inversion, which with time reversal keeps every level twofold, so no band's spins are split.", "Coordinates of k are in the reciprocal axes of the conventional cell."], "structure": {"cell": {"a": 7.757, "b": 9.707, "c": 4.42}, "sites": [["Mg", "4c", 0, 0.1061, 0.25], ["Mg", "8g", 0.221, 0.3917, 0.25], ["V", "4c", 0, 0.6941, 0.25], ["N", "4c", 0, 0.8801, 0.25], ["N", "8g", 0.2072, 0.6144, 0.25]], "relaxed_in": "r²SCAN", "starting_structure": "a guess, made by putting other elements into another crystal's structure, and relaxing or resizing it with learned potentials"}, "values": {"r²SCAN_gap_without_the_coupling_eV": 0.76, "r²SCAN_gap_with_the_coupling_eV": 0.75, "valence_top_at": "near k = (0.15, 0.02, 0.49)", "conduction_bottom_at": "zone-boundary point k = (0, 0, 0.5)", "valence_spin_splitting_meV": 0, "valence_spin_splitting_coefficient_α_eV_Å": 0, "conduction_spin_splitting_meV": 0, "conduction_spin_splitting_coefficient_α_eV_Å": 0}, "ground_state": {"method": "r²SCAN", "program": "dft", "energy_above_hull_meV_per_atom": 43, "magnetic_order": "none"}, "notes_on_the_results": {"notes": ["Without the coupling, neither edge is a threefold level that lies clear of the other bands, so no split-off energy is given.", "The remaining notes are on the crystal's structure and ground state.", "At its size, the gap in r²SCAN is typically 20 to 40% too narrow, by our tests, and can be under half the real one."]}, "run_times": {"this_property": ["r²SCAN+SOC single point with band energies (14 atoms, 90 k-points, with a search for the band edges over many further k-points): 12 s on 16 vCPUs (AMD EPYC)."]}}